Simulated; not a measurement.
{"formula": "MgAg2Zn", "space_group": "Fm-3m", "property": "vacancy", "of": {"defect": "Mg vacancy", "charge": 0}, "method": {"name": "r²SCAN supercell, relaxed in a fixed cell", "program": "dft", "known_error": "In 25 pure metals the vacancy's energy was 0.3 eV from the measured one on average and up to 1.1 eV off; no alloy or metallic compound was checked, and of magnetic compounds only two oxides, whose O vacancies were 0.3 and 0.9 eV too high."}, "notes": ["It is in a supercell of 64 atoms that repeats every 11.1 Å.", "In the compound the chemical potential of Mg is at most its element's, and wherever it is lower, the vacancy costs less by as much."], "caution": "Some of these results are doubtful; see the notes after them.", "values": {"formation_energy_with_its_atom_put_in_its_element_eV": 0.48, "the_same_with_no_atom_moved_eV": 1.42, "element_as": "hcp Mg (space group P6_3/mmc)", "change_of_net_moment_muB": 0.0}, "structure": {"cell": {"a": 6.421}, "sites": [["Mg", "4a", 0, 0, 0], ["Ag", "8c", 0.25, 0.25, 0.25], ["Zn", "4b", 0.5, 0.5, 0.5]], "relaxed_in": "r²SCAN", "starting_structure": "a measured one from the Crystallography Open Database"}, "ground_state": {"method": "r²SCAN", "program": "dft", "energy_above_hull_meV_per_atom": 4, "magnetic_order": "none"}, "notes_on_the_results": {"notes": ["The energy with no atom moved is rough, since it adds the gain by relaxing as found on the relaxation's coarser k-points.", "Relaxing moves the nearest atoms: 8 Ag by between 0.93 Å inwards and 0.14 Å outwards; 6 Zn by 0.15 Å outwards. The distances that shorten by 0.4 Å or more, to under 3.6 Å, are 6 Ag–Ag from 4.54 to 3.02 Å.", "The final run's finer k-points lowered the vacancy's energy by 0.10 eV, which is included. One Zn lies 7.2 Å away, about as far as the supercell reaches, yet its bond to one Mg, which is 4.5 Å from the defect, goes from 3.21 to 3.39 Å. So the distortion may be that of the defect and its copies together, and a lone one's may differ. A learned potential (PET-OMat) gave DFT its first guess. It also pushed the atoms around this vacancy to look for other minima, and the lowest that it reached in that way led DFT to the form that counts. Such a search can miss a still lower one. Also relaxed: the same site from its first guess, 0.47 eV higher (its largest move is Ag's 0.24 Å). That comparison is only on the relaxation's coarser k-points."]}, "run_times": {"this_property": ["The learned potential PET-OMat, relaxations of a supercell with a vacancy (63 atoms, 1 defect position): 33 s on 16 vCPUs (AMD EPYC).", "r²SCAN relaxation in a fixed cell, 3 runs (3×3×3 k-mesh): from 20 s (63 atoms, 3 steps) to 30 s (64 atoms, 5 steps) on 16 vCPUs, summing to 80 s.", "r²SCAN single point, 6 runs (63 atoms): from 14 s (3×3×3 k-mesh) to 78 s (6×6×6 k-mesh) on 16 vCPUs, summing to 3.8 min.", "r²SCAN single point, 2 runs (4 atoms): 5 s (432 k-points) and 10 s (3,456 k-points) on 4 vCPUs (AMD EPYC).", "Together these used 91 vCPU-minutes.", "Its runs, timed or not, include those on the perfect crystal, but not any shared ones behind its element's energy."]}}